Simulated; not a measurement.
{"formula": "C13H13NO4", "space_group": "C2", "property": "Bader charges", "method": {"name": "r²SCAN+rVV10, with Bader's analysis of the density", "program": "our DFT code", "known_error": "In our tests on over 100 crystals, our DFT code's and VASP's mean charges of an element differed by 0.01 e in the median, and by about 0.3 e at most, in perchlorates, where our DFT code's match a calculation with all the electrons."}, "notes": ["Sites are numbered by element in the order of the structure's list, and are given only where an element's atoms differ by 0.05 e or more.", "A Bader charge is not an oxidation state: in a salt it's usually smaller, and in an alloy it also counts how the atoms share the space.", "Our own script averages the atoms' charges, and gives any maximum of the density on a bond between two like atoms of a non-metal or metalloid to those atoms.", "The remaining notes are on the crystal's structure and ground state.", "In a crystal of molecules, the gap in r²SCAN+rVV10 was typically 35 to 45% narrower than by G₀W₀ in our tests."], "structure": {"cell": {"a": 14.496, "b": 6.362, "c": 13.001, "beta": 99.46}, "sites": [["C", "4c", 0.0848, 0.0123, 0.1945], ["C", "4c", 0.1146, 0.547, 0.8956], ["C", "4c", 0.1104, 0.8233, 0.2329], ["C", "4c", 0.1221, 0.4006, 0.9761], ["C", "4c", 0.1453, 0.2766, 0.5966], ["C", "4c", 0.1471, 0.5, 0.8034], ["C", "4c", 0.1433, 0.1699, 0.2558], ["C", "4c", 0.1519, 0.7638, 0.4233], ["C", "4c", 0.1632, 0.2065, 0.9642], ["C", "4c", 0.1879, 0.3044, 0.7907], ["C", "4c", 0.1859, 0.8456, 0.3259], ["C", "4c", 0.1954, 0.1589, 0.8719], ["C", "4c", 0.2214, 0.2411, 0.6909], ["H", "4c", 0.0306, 0.0545, 0.1304], ["H", "4c", 0.084, 0.7003, 0.9048], ["H", "4c", 0.083, 0.6705, 0.2077], ["H", "4c", 0.0834, 0.8293, 0.4281], ["H", "4c", 0.0973, 0.4376, 0.0483], ["H", "4c", 0.1216, 0.4385, 0.5869], ["H", "4c", 0.1403, 0.6164, 0.7416], ["H", "4c", 0.1454, 0.593, 0.4173], ["H", "4c", 0.1648, 0.2169, 0.5246], ["H", "4c", 0.1712, 0.0918, 0.0268], ["H", "4c", 0.1999, 0.8046, 0.4942], ["H", "4c", 0.2272, 0.0071, 0.8625], ["H", "4c", 0.2369, 0.0732, 0.6953], ["O", "4c", 0.0128, 0.2401, 0.3899], ["O", "4c", 0.073, 0.96, 0.625], ["O", "4c", 0.1464, 0.3582, 0.2441], ["O", "4c", 0.2005, 0.0712, 0.3347], ["N", "4c", 0.0617, 0.1491, 0.6117]], "relaxed_in": "r²SCAN+rVV10", "starting_structure": "a measured one from the Crystallography Open Database"}, "values": {"mean_charges_e": {"C": 0.15, "H": 0.08, "O": -0.84, "N": 0.43}, "charges_of_unlike_sites_e": {"C1": -0.03, "C2": -0.04, "C3": -0.06, "C4": -0.04, "C5": 0.23, "C6": -0.05, "C7": 1.6, "C8": -0.03, "C9": -0.05, "C10": -0.04, "C11": 0.46, "C12": -0.05, "C13": 0.04, "H1": 0.1, "H2": 0.04, "H3": 0.15, "H4": 0.07, "H5": 0.07, "H6": 0.09, "H7": 0.06, "H8": 0.05, "H9": 0.1, "H10": 0.05, "H11": 0.03, "H12": 0.07, "H13": 0.1, "O1": -0.49, "O2": -0.49, "O3": -1.25, "O4": -1.12}, "mean_basin_volumes_Å3": {"C": 9.9, "H": 6.6, "O": 16.3, "N": 6.5}}, "ground_state": {"method": "r²SCAN+rVV10", "program": "our DFT code", "energy_above_hull_meV_per_atom": 303, "magnetic_order": "none"}, "notes_on_the_results": {"notes": ["The basins leave out 3% of the cell, where the density is under 0.001 electrons per bohr³.", "The remaining notes are on the crystal's structure and ground state.", "Its volume ends 7% smaller than in the measured structure from which it began. The calculation leaves out thermal and zero-point expansion."]}, "run_times": {"this_property": ["Our DFT code, r²SCAN+rVV10 single point with Bader charges (62 atoms, 72 k-points): 60 s on 16 vCPUs (Intel Xeon)."]}}